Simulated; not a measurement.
{"step": "Ni(CO)4* → Ni(CO)3* + CO*", "covered_by": "CH3CH(CH2)CH3*, 2 in the cell, or 2.1 a nm²", "abbreviations": {"CH3CH(CH2)CH3": "isobutyl, C4H9"}, "face": "NiAl(110)", "about": "Part of a network of reactions for the thermal atomic layer deposition of NiAl on itself. The slab was cut from the crystal at rev-vdW-DF2's lattice (a = 2.881 Å), and is 6.2 Å thick, with its lowest 50% of atoms held and Al and Ni outermost. In rev-vdW-DF2 it had the lowest surface energy of 8 endings of 5 low-index faces that aren't polar, each in its smallest cell, at chemical potentials midway between those of the film's equilibria with its two neighbouring solids. In rev-vdW-DF2's tests of this slab with Cl, CO and an adatom, a finer k-mesh than the energies' moved an energy of adsorption by up to 0.02 eV (1.2%), a wider cell (where the site was the same) by 0.01 eV (1.1%), and more held layers by 0.04 eV (2.9%), where the percentages are of those energies' mean size.", "method": "Plane-wave PAW DFT in our DFT code. rev-vdW-DF2 made the structures and vibrations, from starts that learned potentials proposed, and r²SCAN+rVV10, optB88-vdW and RPBE are single points on those structures. optB88-vdW is close kin to rev-vdW-DF2, so their agreement shows little. RPBE has no dispersion, so it binds large fragments too weakly, to the slab and to each other. A star marks what is adsorbed. Energies are electronic, with no zero-point energy unless they say so. PET-MAD ran with D3 dispersion. The slab is Al32Ni32, with its lowest 32 atoms held, in a cell of 0.94 nm² by 25 Å, with a dipole correction. Its k-mesh is 2×2 shifted for structures and 3×3 for energies, which are extrapolated from a Gaussian smearing of 0.2 eV. Each energy had a search for lower electronic states. rev-vdW-DF2's also tested for a magnet, and the other methods have spin only where it found one. In a bond or a structure the slab's atoms are marked (s) and the layer's (l), and z is from the slab's highest atom under the layer alone. Atoms count as bonded within 1.22 times the sum of their covalent radii plus 0.1 Å, and hollows of different stacking aren't told apart. Wavenumbers are with the slab held still, so by the reduced mass the stretch of a bond to one of its atoms is too low, by up to about half where that atom is much the lighter. The layer is held still too, so the stretch of a heavy atom's bond to one of its light atoms can be several times too low. The layer's copies are spectators, and whatever the equation names is added to them. Every structure has that same count, which stay whole on the slab but are arranged anew, and its energy is taken against the layer alone, as its own search arranged it, which needn't be the lowest way. What is added can squeeze the spectators into the rest of a small cell, which can cost more than on a wide face at this coverage. Only a metal atom that is added, bare or in a complex, may bond to spectators, and not if one of its ligands is their like. Any other bond to one counts as another species, and so as another step. Whether such a layer would form, or last at a process's temperature, isn't tested here. Each reactant and product is at its lowest found, in a cell of its own with the whole layer. But Ni(CO)4* was sought by landing the free molecule, so a lower form may lie behind a barrier. A path may pass through such a form, and the values still count from the given one.", "the_layer_alone_in_rev-vdW-DF2": {"copies_by_their_bonds": {"C to 1 Al": 2}}, "search": "The learned potential PET-MAD began 18 scans and 40 guesses with the bonds half made, tried tops in 64 further arrangements of the spectators, and refined the lowest. DFT tried 4 of its lowest paths, and a lower one may exist. Moves between sites, of the spectators too, are taken to be faster than the step.", "known_errors": ["Against 15 barriers of small molecules on Ru, Rh, Ir and NiAl, derived from measurements (three are those of functionals that match molecular beams, one of them RPBE), the mean absolute error was 0.41 eV (46% of the mean size) in rev-vdW-DF2, 0.50 (55%) in r²SCAN+rVV10, 0.35 (39%) in optB88-vdW and 0.16 (18%) in RPBE. On average rev-vdW-DF2 put the 7 from the gas 0.56 eV (77%) too low, the 5 splittings on the surface 0.29 eV (31%) too low and the 3 recombinations 0.28 eV (22%) too high. In rev-vdW-DF2, 29 differences between them of over 0.2 eV (0.87 on average) were 58% off, and 86% had the right sign. So rev-vdW-DF2 missed our pass mark (0.2 eV and 25%, with differences under 50% off and 85% right in sign). RPBE met it. Trends between faces are barely tested. No measured case had a halogen, a precursor or a large ligand, or was on Mo or a silicide.", "In all 26 whole reactions that were checked against tabulated enthalpies (of metal halides, carbonyls and RuO₄), all four methods put the way from the gaseous precursor to the film too far uphill, by a mean 1.6 to 1.9 eV a molecule (47% to 57% of the mean size). Their spread doesn't show this error, and how it's shared among the steps is unknown.", "That check is of clean faces. Among spectators only two values were checked, water's binding among O on Ru and CO's barrier to burning among O on Rh (with 0.44 of a layer, against the measured 0.5), and the mean absolute error was 0.18 eV (20% of the mean size) in rev-vdW-DF2, 0.33 (37%) in r²SCAN+rVV10, 0.18 (21%) in optB88-vdW and 0.27 (30%) in RPBE. These are too few for a pass.", "A lower arrangement may exist. A fragment that is no step's reactant has seldom had such a start.", "Of 161 random states and tops on covered faces, a search twice as long from another seed found one lower by over 0.1 eV for 29 (18%), by 1.12 eV at most, and only a higher one for 25. It found one for 1 of the 2 that had none.", "In 14 random cases with no spin in the narrower cells, VASP's r²SCAN+rVV10 gave the saddles' heights over their two ends within 0.008 eV of this program's on average (1.0% of their mean size), and 0.04 eV at worst."], "outcome": "On the lowest proposed path DFT found no saddle, and its start relaxed straight to the products. The top is no stationary point: DFT relaxed it with its reacting coordinates held where PET-MAD's path was highest, and with springs on any other bond within the adsorbate that was about to part.", "top_above_the_reactants_eV": {"covered": {"rev-vdW-DF2": -0.04, "r²SCAN+rVV10": -0.11, "optB88-vdW": 0.05, "RPBE": -0.23, "range": "0.28 eV, 260% of their mean size (0.16 eV without RPBE)"}, "clean": {"rev-vdW-DF2": 0.0, "r²SCAN+rVV10": 0.0, "optB88-vdW": 0.0, "RPBE": 0.0}}, "top_above_the_free_molecule_eV": {"covered": {"rev-vdW-DF2": -1.61, "r²SCAN+rVV10": -2.23, "optB88-vdW": -1.48, "RPBE": 0.36, "range": "2.59 eV, 182% of their mean size (0.75 eV without RPBE)", "signs": "differ, but only by RPBE's"}, "clean": {"rev-vdW-DF2": -1.73, "r²SCAN+rVV10": -2.12, "optB88-vdW": -1.66, "RPBE": -0.39}}, "entrance": "PET-MAD pressed the molecule through the layer onto the slab and lifted it off in several ways, and DFT relaxed only the highest point of the lowest one or two, with the height of its centre held and springs that keep its bonds from stretching far, which can raise it. A point whose layer then moved by over 0.8 Å is passed over, so the easiest way in may be lower. It lay 6.8 Å from the slab, and at -0.12 eV against the free molecule in rev-vdW-DF2. So no clear barrier over the gas was seen, but the potential may hide one further in. The layer moved by up to 0.4 Å in that relaxation, so a point further in may lie higher.", "rates": {"about": "By transition-state theory, at kT/h over the highest in free energy of the top and the two sides, with no tunnelling, diffusion or count of equivalent paths. Where two fragments meet, a constant is per site, and is to be multiplied by both coverages. The adsorbate's atoms vibrate harmonically on a rigid slab, with imaginary modes and those under 50 cm⁻¹ raised to that, which understates the entropy of what is loosely bound. They leave out the layer's own vibrations and the entropy of its arrangements. The products apart have no energy here, so no rise to them is counted.", "°C": [200, 300, 400], "forward": {"rev-vdW-DF2_zero_point_change_to_the_top_eV": -0.02, "rev-vdW-DF2_prefactor_over_the_top_at_300_°C_per_s": "4.9e+12", "log10_rate_constant_per_s": {"rev-vdW-DF2": [13.0, 13.1, 13.1], "r²SCAN+rVV10": [13.0, 13.1, 13.1], "optB88-vdW": [12.3, 12.4, 12.5], "RPBE": [13.0, 13.1, 13.1], "range": [0.7, 0.7, 0.6], "range_without_RPBE": [0.7, 0.7, 0.6]}}, "from_the_gas": {"about": "Of an ideal gas that is trapped at every collision, and then either leaves or takes this step, on 15 sites a nm². It assumes a free way to where the path begins, which may be a ready hole in the layer, so the real chance may be orders of magnitude lower.", "collisions_per_site_and_s_at_10_Pa": [6200.0, 5600.0, 5200.0], "log10_chance_per_collision_if_the_way_in_is_free": {"rev-vdW-DF2": [0.0, 0.0, 0.0], "r²SCAN+rVV10": [0.0, 0.0, 0.0], "optB88-vdW": [0.0, 0.0, 0.0], "RPBE": [-12.1, -10.8, -9.9], "range": [12.1, 10.8, 9.9], "range_without_RPBE": [0.0, 0.0, 0.0]}}}, "in_rev-vdW-DF2": {"apart": {"Ni(CO)4*": "Ni to 2 Al and 2 Ni; C to 1 Ni (×2)"}, "along_the_path": {"top": {"eV_against_the_top_on_the_structures_mesh": 0.0, "parting_Ni1–C6_Å": 2.2, "bonded": "Ni to 2 Al and 2 Ni; C to 1 Ni (×2)"}, "after": {"eV_against_the_top_on_the_structures_mesh": -0.33, "parting_Ni1–C6_Å": 3.23, "bonded": "Ni to 2 Al and 2 Ni; C to 1 Ni; C to 2 Ni"}}, "at_the_top": {"bonds_to_the_slab_Å": {"Ni1–Ni(s)": [2.53, 2.53], "Ni1–Al(s)": [2.68, 2.68], "C2–Ni(s)": [1.79], "C6–Ni(s)": [1.78]}, "own_bonds_Å": {"Ni1–C2": 2.18, "C2–O3": 1.18, "Ni1–C4": 1.79, "C4–O5": 1.15, "Ni1–C6": 2.2, "C6–O7": 1.18, "Ni1–C8": 1.79, "C8–O9": 1.15}, "bader_charge_e": -1.02, "bader_charges_e": {"Ni1": 0.17, "C2": 0.73, "O3": -1.12, "C4": 0.91, "O5": -1.12, "C6": 0.73, "O7": -1.12, "C8": 0.91, "O9": -1.12}, "work_function_eV": {"the_layer_alone": 4.45, "with_it": 4.32}, "wavenumbers_cm-1": "13i 57 78 87 92 93 113 114 120 141 158 273 291 320 366 398 402 404 427 448 461 471 502 1833 1837 1980 2009", "to_the_nearest_spectators_Å": ["O7–H(l) 2.63", "O3–H(l) 2.64"], "structure_Å": "Ni1 0.00 0.00 1.62; C2 1.34 1.72 1.51; O3 1.76 2.20 2.50; C4 1.10 -0.91 2.72; O5 1.67 -1.45 3.56; C6 -1.35 -1.74 1.51; O7 -1.76 -2.21 2.51; C8 -1.10 0.90 2.71; O9 -1.69 1.43 3.55; Al(s) 1.53 -1.10 -0.29; Al(s) -1.53 1.09 -0.29; Ni(s) -1.02 -1.42 -0.21; Ni(s) 1.02 1.41 -0.22; H(l) -0.21 -4.33 2.66; H(l) 0.21 4.33 2.66"}}, "notes": ["The clean face's top is no saddle.", "Where a top lies below the reactants or the products, the barrier is only the rise to the higher of those.", "In RPBE the reactant lies above the free molecule at this structure, so barriers and rates from that state mean little there."], "doubts": ["Some of these results are doubtful; see the notes after them."], "notes_on_the_results": {"doubts": ["In rev-vdW-DF2 4 of 6 starts of Ni(CO)4* didn't stay as they were. The lowest of those became Ni(CO)3* + CO*, 0.43 eV below the given state, which may be short-lived.", "Another path has a saddle in rev-vdW-DF2, at +0.09 eV from this top."]}, "run_times": ["a search for a fragment's layers with the learned potential PET-MAD (168 atoms): 4,151 s on 16 vCPUs (AMD EPYC).", "anneals by molecular dynamics, and relaxations with a learned potential, and not DFT (90 atoms): 114 s on one shared H100.", "relaxations with a learned potential, and not DFT (90 atoms): 2 s on one shared H100.", "rev-vdW-DF2 relaxation of a slab in our DFT code, 5 runs (90 atoms): 91 to 224 s each on 16 vCPUs (AMD EPYC, Intel Xeon).", "rev-vdW-DF2 single point on a slab in our DFT code, with a search for lower electronic states, 3 runs (90 to 99 atoms): 18 to 287 s each on 16 vCPUs (AMD EPYC, Intel Xeon).", "a search for a fragment's poses with the learned potential PET-MAD (73 atoms): 738 s on 16 vCPUs (AMD EPYC).", "a search for a step's saddles with the learned potential PET-MAD, 2 runs (73 to 99 atoms): 1,505 to 2,562 s each on 16 vCPUs (AMD EPYC).", "a search for a fragment's poses among spectators with the learned potential PET-MAD (99 atoms): 850 s on 16 vCPUs (Intel Xeon).", "rev-vdW-DF2 search for a saddle and its ends in our DFT code, with the learned potential PET-MAD choosing the steps (99 atoms): 1,166 s on 16 vCPUs (Intel Xeon).", "r²SCAN+rVV10 single point on a slab in our DFT code, with a search for lower electronic states, 2 runs (90 to 99 atoms): 124 to 221 s each on 16 vCPUs (AMD EPYC, Intel Xeon).", "optB88-vdW single point on a slab in our DFT code, with a search for lower electronic states, 2 runs (90 to 99 atoms): 55 to 88 s each on 16 vCPUs (AMD EPYC, Intel Xeon).", "RPBE single point on a slab in our DFT code, with a search for lower electronic states, 2 runs (90 to 99 atoms): 25 to 35 s each on 16 vCPUs (AMD EPYC, Intel Xeon).", "rev-vdW-DF2 force constants of an adsorbate by finite differences in our DFT code, 2 runs (99 atoms): 705 to 1,114 s each on 16 vCPUs (Intel Xeon)."]}